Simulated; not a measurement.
{"material": "amorphous SiO₂/largely crystalline HfO₂ with an oxide layer of 50% Nd and 50% Sc", "family": "dipole layers between amorphous silica and largely crystalline hafnia", "design": {"dopant": "Sc", "codopant": "Nd", "share": 50}, "added_cations_1e14_per_cm2": {"Nd": 3.63, "Sc": 3.63}, "method": "Learned potentials made this structure. NEP89 quenched the two films, and PET-MAD relaxed them, and then, with every mass set to 25 u, melted the middle of the stack at 5000 K, held it at 3200 K for 4.5 ps, cooled it to 1400 K in 9 ps and then to 100 K, and relaxed it. r²SCAN in our DFT code at 500 eV (PAW, Γ point, dipole correction) then relaxed it for up to 12 steps, towards 0.12 eV/Å. Atoms tagged 0 stayed where the potentials put them, and those tagged 2 moved as one body. The undoped stacks' and crystalline oxides' values were calculated beforehand in our DFT code, with the same PAW files. A threshold shift is the vacuum step of a blank, which is the same stack with a layer of HfO₂, less this stack's. The learned potential is poor for open 4f shells, so it melted La in place of Nd, and only the DFT relaxation tells the two apart. There Nd is trivalent, with its 4f electrons held in the core, so their levels are left out of the gap.", "check_against_measurements": "This method missed its check: for six elements, differences between mean shifts were 0.32 V off, where 0.25 was allowed and predicting no change gives 0.44. That supports a large change's direction, and not its size. The other quantities are unchecked. No measured shift was compared for Nd. Measured with Sc alone, in other stacks: −0.05 V for a whole film of its oxide, with fixed charge taken out (Adachi et al., ECS Transactions 11(4), 157, 2007).", "limits": "There is no silicon channel, gate metal or fixed charge, and the layer was put at the interface by hand. The potentials have no explicit long-range electrostatics. PET-MAD's energies favour large dipoles more than r²SCAN's do, so it probably exaggerates differences between layers. The slab's free faces can set its gap. The melt's height is fixed by an assumed volume for each oxide, which the added thickness mostly repeats.", "note": "This is one small glass. Its step scatters from glass to glass by 0.6 to 1.2 V, depending on the layer, so only the mean of many is a prediction. A state's shares are as our DFT code divides it among the atoms, and another division would give other shares.", "caution": "Some of these results are doubtful; see the notes after them.", "zero_of_the_shifts": "The blank only adds HfO₂ to HfO₂, which should shift nothing, yet its vacuum step lies 0.26 ± 0.05 V from that of the stack with no layer, for an unknown cause. So the zero of these shifts is unsure by about that much, and those from the blank were mostly more negative than the measured ones.", "threshold_shift_of_all_cells_V": {"mean": -0.433, "standard_error": 0.063, "cells": 128, "mean_from_the_stack_with_no_layer": -0.168}, "r2SCAN": {"vacuum_step_hafnia_less_silica_eV": -0.65, "slab_gap_eV": 4.088, "highest_filled_state_shares": {"Si": 0.0, "O": 0.96, "Hf": 0.04, "Sc": 0.0, "Nd": 0.0}, "lowest_empty_state_shares": {"Si": 0.02, "O": 0.5, "Hf": 0.08, "Sc": 0.04, "Nd": 0.35}, "threshold_shift_V": -0.723, "largest_force_left_eV_per_angstrom": 0.651, "dopants": {"Nd": {"effective_coordination_number": 5.28, "oxygen_bond_angstrom": 2.384, "share_of_its_oxygens_on_Si": 0.37, "share_of_its_oxygens_on_Hf": 0.63}, "Sc": {"effective_coordination_number": 5.36, "oxygen_bond_angstrom": 2.101, "share_of_its_oxygens_on_Si": 0.38, "share_of_its_oxygens_on_Hf": 0.67}}, "Si_O_Si_bridges": 43, "oxygens_on_one_Si": 11, "O_O_bonds": 0}, "structure_from_the_learned_potentials": {"cell_angstrom": [10.5, 10.5, 29.0], "elements": "Si Si Si O Si O Si O O O O Si Si Si Si O O Si O Si Si O O Si O Si O O Si O O Si O Si O Si Si O Si Si Si O O O O O O O O Si O O O O Si O O O O O O O O O O O O O O O O O O Hf Hf O O O O O O O O O Hf O O O O O O O O Hf O O O Hf O Hf O O Hf O Hf Hf Hf O O O Hf O O Hf Hf O O Hf O O Hf Hf O O O Hf Hf O O Hf Hf O Hf O O O O Hf Hf O O Hf O O O Sc Sc Nd O Sc O O Nd O O O O O O Nd Sc O Nd O", "tags": "10111100011101110101110110100110100001000111000001010100100100000101011121111211211122212221211122121122112222222211222211212111121121211212122111111111111111111111", "positions_angstrom": [[2.748, 6.654, 11.576], [4.583, 10.281, 6.278], [5.541, 6.019, 11.182], [3.06, 0.271, 12.525], [9.677, 10.241, 10.979], [8.203, 3.87, 10.274], [7.96, 3.932, 8.664], [3.571, 0.845, 5.52], [2.392, 4.998, 7.782], [1.656, 2.489, 12.096], [5.967, 6.891, 9.873], [7.459, 10.074, 13.226], [2.43, 1.911, 6.037], [2.088, 0.949, 11.475], [4.423, 3.256, 10.461], [2.872, 0.932, 10.038], [4.439, 0.126, 7.881], [1.694, 3.901, 11.252], [9.932, 1.533, 7.537], [9.351, 4.713, 11.091], [1.646, 0.107, 15.596], [4.314, 6.683, 12.071], [4.771, 2.489, 9.059], [1.755, 8.376, 13.776], [5.247, 4.609, 10.495], [3.667, 1.329, 8.683], [3.018, 6.562, 9.968], [2.744, 3.464, 5.609], [8.448, 7.494, 6.835], [6.48, 0.86, 13.053], [2.923, 1.096, 15.242], [3.612, 7.319, 6.566], [2.051, 5.248, 12.125], [7.721, 10.218, 6.097], [0.664, 5.128, 5.917], [2.115, 6.365, 8.614], [6.062, 6.389, 8.304], [9.263, 4.313, 12.65], [2.249, 4.91, 6.158], [8.604, 1.15, 8.39], [9.87, 1.815, 5.933], [2.872, 3.691, 10.2], [9.818, 8.722, 10.448], [8.807, 10.33, 12.334], [9.361, 3.34, 5.596], [0.924, 1.578, 5.468], [7.606, 2.42, 8.206], [9.434, 7.773, 8.113], [8.337, 8.736, 5.795], [9.837, 7.343, 9.622], [4.711, 6.505, 7.444], [4.695, 2.54, 11.876], [7.852, 10.403, 7.71], [0.667, 0.244, 11.274], [9.651, 4.77, 6.339], [9.295, 4.494, 7.912], [0.694, 6.55, 9.314], [6.132, 10.405, 5.752], [3.072, 6.178, 5.509], [9.078, 6.258, 10.588], [4.128, 8.732, 5.979], [7.008, 7.414, 7.529], [8.808, 6.131, 6.005], [6.715, 4.896, 8.294], [2.352, 7.602, 7.575], [0.194, 5.081, 16.141], [8.712, 0.802, 5.354], [1.891, 7.9, 12.175], [2.51, 1.845, 7.664], [8.986, 0.745, 9.899], [6.557, 5.691, 12.418], [0.281, 4.148, 10.54], [8.778, 1.57, 23.573], [3.217, 6.867, 19.451], [8.521, 10.319, 19.514], [7.511, 0.177, 17.592], [9.921, 8.528, 19.914], [8.748, 3.321, 21.619], [2.192, 1.394, 19.428], [5.141, 2.652, 14.823], [1.094, 8.556, 23.646], [4.614, 8.5, 19.925], [9.829, 6.755, 17.972], [2.136, 5.012, 19.575], [4.903, 5.059, 22.103], [8.782, 8.563, 23.582], [8.746, 10.31, 21.627], [7.414, 1.518, 19.827], [6.023, 3.312, 21.806], [3.533, 1.563, 23.585], [8.751, 6.821, 21.617], [10.071, 10.448, 18.172], [0.778, 6.815, 21.817], [3.273, 3.276, 19.468], [1.974, 3.232, 17.68], [9.889, 5.062, 19.916], [3.534, 8.554, 23.573], [7.492, 6.812, 23.199], [4.709, 0.025, 17.907], [10.158, 5.067, 22.104], [9.88, 3.291, 18.031], [4.567, 3.343, 17.814], [7.487, 3.316, 23.199], [3.499, 6.792, 21.625], [8.448, 6.835, 19.491], [3.528, 10.258, 19.497], [10.158, 8.562, 22.116], [3.493, 10.316, 21.628], [3.494, 3.303, 21.619], [3.532, 5.05, 23.579], [10.159, 1.564, 22.111], [1.092, 1.565, 23.641], [1.089, 5.064, 23.637], [7.49, 10.314, 23.207], [0.578, 5.047, 18.18], [2.716, 4.221, 15.092], [0.771, 3.314, 21.82], [2.243, 10.31, 23.216], [6.343, 8.56, 23.631], [0.772, 10.312, 21.833], [6.602, 7.105, 13.877], [5.976, 5.023, 18.431], [6.337, 5.063, 23.628], [4.667, 1.641, 19.97], [8.779, 5.071, 23.57], [3.595, 2.842, 16.045], [8.482, 3.315, 19.554], [7.081, 3.36, 18.025], [7.162, 6.527, 17.864], [2.242, 6.806, 23.21], [0.535, 8.538, 18.1], [7.423, 8.629, 19.41], [4.902, 1.564, 22.109], [2.155, 8.723, 19.422], [6.34, 1.569, 23.632], [9.95, 1.666, 19.992], [7.347, 5.074, 19.919], [4.91, 8.558, 22.106], [0.591, 1.703, 18.253], [6.018, 10.313, 21.822], [9.79, 8.761, 16.389], [2.242, 3.31, 23.208], [6.024, 6.808, 21.808], [4.634, 4.961, 19.972], [1.903, 9.704, 16.912], [8.981, 0.107, 16.144], [9.777, 6.867, 15.703], [3.119, 6.507, 15.724], [8.192, 6.434, 14.694], [6.062, 1.581, 18.356], [7.789, 9.859, 14.794], [4.457, 6.531, 17.904], [0.177, 3.462, 14.571], [1.808, 6.812, 17.789], [5.434, 7.174, 15.423], [0.896, 7.198, 14.517], [3.216, 8.31, 14.418], [1.102, 9.832, 14.248], [6.731, 8.714, 12.757], [6.006, 8.531, 17.452], [4.51, 1.238, 13.385], [8.707, 2.419, 14.778], [7.19, 3.186, 13.418], [0.457, 1.207, 16.051]]}, "structure_after_r2SCAN": {"cell_angstrom": [10.5, 10.5, 29.0], "elements": "Si Si Si O Si O Si O O O O Si Si Si Si O O Si O Si Si O O Si O Si O O Si O O Si O Si O Si Si O Si Si Si O O O O O O O O Si O O O O Si O O O O O O O O O O O O O O O O O O Hf Hf O O O O O O O O O Hf O O O O O O O O Hf O O O Hf O Hf O O Hf O Hf Hf Hf O O O Hf O O Hf Hf O O Hf O O Hf Hf O O O Hf Hf O O Hf Hf O Hf O O O O Hf Hf O O Hf O O O Sc Sc Nd O Sc O O Nd O O O O O O Nd Sc O Nd O", "tags": "10111100011101110101110110100110100001000111000001010100100100000101011121111211211122212221211122121122112222222211222211212111121121211212122111111111111111111111", "positions_angstrom": [[2.901, 6.691, 11.494], [4.583, 10.281, 6.278], [5.721, 5.89, 11.266], [3.036, 0.125, 12.33], [9.743, 10.267, 10.928], [8.259, 3.826, 10.249], [7.96, 3.932, 8.664], [3.571, 0.845, 5.52], [2.392, 4.998, 7.782], [1.714, 2.555, 12.113], [5.961, 6.76, 9.898], [7.653, 9.913, 13.012], [2.43, 1.911, 6.037], [2.092, 1.048, 11.425], [4.54, 3.141, 10.544], [2.874, 1.018, 10.021], [4.439, 0.126, 7.881], [1.766, 3.995, 11.271], [9.932, 1.533, 7.537], [9.427, 4.659, 11.032], [1.93, 0.57, 15.242], [4.412, 6.426, 12.097], [4.771, 2.489, 9.059], [2.551, 9.072, 13.33], [5.567, 4.36, 10.762], [3.667, 1.329, 8.683], [3.112, 6.495, 9.894], [2.744, 3.464, 5.609], [8.448, 7.494, 6.835], [6.57, 0.576, 12.838], [3.112, 1.582, 14.756], [3.612, 7.319, 6.566], [1.936, 5.431, 12.064], [7.721, 10.218, 6.097], [0.664, 5.128, 5.917], [2.115, 6.365, 8.614], [6.062, 6.389, 8.304], [9.29, 4.152, 12.549], [2.249, 4.91, 6.158], [8.604, 1.15, 8.39], [9.87, 1.815, 5.933], [3.058, 3.794, 10.361], [9.862, 8.731, 10.452], [9.04, 10.434, 12.364], [9.361, 3.34, 5.596], [0.924, 1.578, 5.468], [7.606, 2.42, 8.206], [9.434, 7.773, 8.113], [8.337, 8.736, 5.795], [9.848, 7.35, 9.625], [4.711, 6.505, 7.444], [4.759, 2.226, 11.844], [7.852, 10.403, 7.71], [0.705, 0.353, 11.11], [9.651, 4.77, 6.339], [9.295, 4.494, 7.912], [0.727, 6.595, 9.345], [6.132, 10.405, 5.752], [3.072, 6.178, 5.509], [9.138, 6.223, 10.591], [4.128, 8.732, 5.979], [7.008, 7.414, 7.529], [8.808, 6.131, 6.005], [6.715, 4.896, 8.294], [2.352, 7.602, 7.575], [0.919, 5.341, 15.612], [8.712, 0.802, 5.354], [2.446, 8.207, 11.878], [2.51, 1.845, 7.664], [8.938, 0.732, 9.9], [6.868, 5.724, 12.405], [0.365, 4.113, 10.472], [9.31, 1.857, 23.018], [3.765, 7.188, 18.904], [8.946, 10.605, 19.002], [7.924, 0.396, 17.071], [10.44, 8.795, 19.386], [9.28, 3.608, 21.063], [2.697, 1.718, 19.005], [5.603, 2.4, 14.595], [1.625, 8.843, 23.091], [5.138, 8.82, 19.374], [10.429, 7.032, 17.428], [2.699, 5.313, 18.995], [5.434, 5.346, 21.548], [9.313, 8.85, 23.027], [9.277, 10.597, 21.071], [7.908, 1.837, 19.229], [6.554, 3.599, 21.251], [4.064, 1.85, 23.03], [9.282, 7.108, 21.062], [10.443, 10.733, 17.68], [1.31, 7.102, 21.262], [3.816, 3.551, 18.954], [2.518, 3.445, 17.147], [10.43, 5.324, 19.349], [4.065, 8.841, 23.018], [8.024, 7.099, 22.644], [5.197, 0.283, 17.331], [10.69, 5.354, 21.549], [10.417, 3.567, 17.414], [5.117, 3.63, 17.323], [8.018, 3.603, 22.644], [4.03, 7.079, 21.07], [9.005, 7.089, 18.93], [4.029, 10.566, 18.927], [10.69, 8.849, 21.561], [4.024, 10.602, 21.073], [4.025, 3.59, 21.064], [4.063, 5.337, 23.024], [10.69, 1.851, 21.556], [1.623, 1.852, 23.086], [1.62, 5.352, 23.082], [8.021, 10.601, 22.652], [1.164, 5.335, 17.631], [3.835, 4.807, 14.688], [1.302, 3.601, 21.265], [2.774, 10.597, 22.661], [6.874, 8.847, 23.075], [1.303, 10.599, 21.278], [7.477, 7.151, 13.66], [6.521, 5.33, 17.889], [6.869, 5.35, 23.073], [5.202, 1.915, 19.399], [9.31, 5.358, 23.015], [4.094, 3.216, 15.603], [9.017, 3.608, 18.973], [7.634, 3.68, 17.429], [7.745, 6.803, 17.328], [2.773, 7.093, 22.655], [1.024, 8.866, 17.64], [7.95, 8.878, 18.878], [5.433, 1.851, 21.554], [2.67, 9.022, 18.908], [6.871, 1.856, 23.077], [10.458, 1.984, 19.456], [7.883, 5.348, 19.38], [5.441, 8.845, 21.551], [1.113, 1.914, 17.787], [6.549, 10.6, 21.267], [10.394, 9.062, 15.881], [2.774, 3.597, 22.652], [6.556, 7.096, 21.253], [5.179, 5.256, 19.43], [2.295, 10.436, 16.685], [9.296, 0.316, 15.596], [10.741, 7.206, 15.146], [3.885, 6.976, 15.241], [9.223, 6.521, 14.163], [6.548, 1.88, 17.73], [7.924, 9.485, 14.572], [5.027, 6.881, 17.397], [-0.045, 3.583, 14.501], [2.388, 7.177, 17.216], [6.161, 7.312, 15.049], [1.982, 7.746, 14.222], [4.02, 9.278, 14.065], [1.432, 10.154, 14.019], [7.225, 8.552, 12.3], [6.586, 8.825, 16.942], [4.629, 0.779, 13.417], [8.726, 2.104, 14.549], [7.172, 2.85, 13.007], [0.677, 1.566, 15.604]]}, "notes_on_the_results": {"known_limit": "Where our DFT code holds a lanthanide's 4f shell in the core, it uses pslibrary's PAW files with an added f projector. That projector was set by agreement with VASP, so a repeat in VASP isn't wholly independent. "}, "run_times": ["melt and quench of 2 cells with the learned potential PET-MAD, 64 runs (164 atoms): 2,202 to 6,378 s each on 4 vCPUs (AMD EPYC, Intel Xeon).", "r²SCAN relaxation in our DFT code, 128 runs (164 atoms): 132 to 704 s each on 16 vCPUs (AMD EPYC, Intel Xeon).", "HSE06 single point in our DFT code, 4 runs (164 atoms): 435 to 778 s each on 16 vCPUs (AMD EPYC)."]}